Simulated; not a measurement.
{"series": "MoO2*, on the clean faces of conductors", "what_changes": "the face", "about": "These values are gathered from the members' own records, and the series may have further members that aren't given here. A pair of members is compared in the methods that have both. The methods disagree on it if two put it in opposite orders, each by more than any stated margin, and it's otherwise too close to tell if one is within that margin. Signs are counted likewise. A percentage is null where the mean size is within the margin. Agreement between methods doesn't show that they're right.", "quantities": [{"quantity": "the energy of MoO2(g) → MoO2*, in eV", "methods_and_checks": ["Plane-wave PAW DFT. rev-vdW-DF2 made the structures and vibrations, from starts that learned potentials proposed, and r²SCAN+rVV10, optB88-vdW and RPBE are single points on those structures. optB88-vdW is close kin to rev-vdW-DF2, so their agreement shows little, and RPBE has no dispersion, so it binds large fragments too weakly. A star marks what is adsorbed. Each fragment is alone in its cell on a clean face, where a film that grows is crowded and rough. Energies are electronic, with no zero-point energy unless they say so. Against 9 binding energies of H, O and small molecules on Ru, Rh and Ir, derived from measurements, the mean absolute error was 0.33 eV (29% of the mean size) in rev-vdW-DF2, 0.49 (43%) in r²SCAN+rVV10, 0.33 (29%) in optB88-vdW and 0.29 (25%) in RPBE. In rev-vdW-DF2, all of them were too strong. RPBE's error is mostly that of NH₃ and two alkanes, which it binds too weakly or not at all. In rev-vdW-DF2, 7 differences between them of over 0.2 eV (0.61 on average) were 25% off, and 100% had the right sign. So rev-vdW-DF2 missed our pass mark (0.2 eV and 25%, with differences under 50% off and 85% right in sign). Trends between faces are barely tested. No measured case had a halogen, a precursor or a large ligand, or was on Mo or a compound. In all 26 whole reactions that were checked against tabulated enthalpies (of metal halides, carbonyls and RuO₄), all four methods put the way from the gaseous precursor to the film too far uphill, by a mean 1.6 to 1.9 eV a molecule (47% to 57% of the mean size). Their spread doesn't show this error, and how it's shared among the steps is unknown."], "members": [{"member": "Mo(110)", "note": "In DFT 1 of its 5 starts didn't stay whole, and the lowest of those became MoO* + O*, so this minimum may be a high and short-lived one, whose energy is no guide to how strongly the face binds it.", "rev-vdW-DF2": -6.36, "r²SCAN+rVV10": -6.63, "optB88-vdW": -6.28, "RPBE": -4.81}, {"member": "Mo(111)", "rev-vdW-DF2": -7.38, "r²SCAN+rVV10": -7.72, "optB88-vdW": -7.26, "RPBE": -5.93}, {"member": "Mo(321)", "rev-vdW-DF2": -7.7, "r²SCAN+rVV10": -8.03, "optB88-vdW": -7.57, "RPBE": -6.19}, {"member": "Mo₃Si(110)", "rev-vdW-DF2": -5.83, "r²SCAN+rVV10": -5.94, "optB88-vdW": -5.75, "RPBE": -4.67}, {"member": "hexagonal MoSi₂(10-11)", "rev-vdW-DF2": -6.02, "r²SCAN+rVV10": -6.22, "optB88-vdW": -6.05, "RPBE": -4.55}, {"member": "tetragonal MoSi₂(110)", "rev-vdW-DF2": -5.49, "r²SCAN+rVV10": -5.56, "optB88-vdW": -5.44, "RPBE": -4.22}, {"member": "tetragonal MoSi₂(112)", "rev-vdW-DF2": -6.07, "r²SCAN+rVV10": -6.49, "optB88-vdW": -5.97, "RPBE": -5.01}, {"member": "β-Mo₂N(001)", "rev-vdW-DF2": -6.32, "r²SCAN+rVV10": -6.55, "optB88-vdW": -6.26, "RPBE": -4.95}], "agreement": {"margin": 0.05, "all methods but RPBE": {"on_each_member's_sign": {"agree": 8, "disagree": 0}, "on_each_pair's_order": {"agree": 26, "disagree": 1, "too_close_to_tell": 1}}, "all methods": {"on_each_member's_sign": {"agree": 8, "disagree": 0}, "on_each_pair's_order": {"agree": 23, "disagree": 5}}, "r²SCAN+rVV10 against rev-vdW-DF2": {"on_each_member's_sign": {"agree": 8, "disagree": 0}, "on_each_pair's_order": {"agree": 26, "disagree": 0, "too_close_to_tell": 2}, "mean_difference": -0.246, "mean_absolute_difference_as_percent_of_the_mean_size": 3.8, "mean_absolute_difference_in_changes_between_members_as_percent_of_their_mean_size": 16.5}, "optB88-vdW against rev-vdW-DF2": {"on_each_member's_sign": {"agree": 8, "disagree": 0}, "on_each_pair's_order": {"agree": 26, "disagree": 0, "too_close_to_tell": 2}, "mean_difference": 0.0738, "mean_absolute_difference_as_percent_of_the_mean_size": 1.3, "mean_absolute_difference_in_changes_between_members_as_percent_of_their_mean_size": 6.5}, "RPBE against rev-vdW-DF2": {"on_each_member's_sign": {"agree": 8, "disagree": 0}, "on_each_pair's_order": {"agree": 23, "disagree": 3, "too_close_to_tell": 2}, "mean_difference": 1.36, "mean_absolute_difference_as_percent_of_the_mean_size": 21.2, "mean_absolute_difference_in_changes_between_members_as_percent_of_their_mean_size": 23.9}}}]}